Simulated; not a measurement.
{"material": "monolayer SnSe₂ on TaC(100)", "family": "contacts to monolayer semiconductors", "design": {"channel": "SnSe2", "contact": "TaC", "face": null}, "system": "monolayer SnSe₂ on TaC(100)", "channel": "SnSe₂", "contact": "TaC", "contact_structure": "rock salt", "contact_face": "(100)", "method": "One unstrained sheet on a slab of the contact, relaxed in r²SCAN+rVV10 by our DFT code, with 0.1 eV of Gaussian smearing, from a structure that the learned potential PET-MAD had chosen and relaxed. The Fermi level and the electrostatic potential are from r²SCAN+rVV10 single points in our DFT code. The work of separation is from r²SCAN+rVV10 single points on the whole and its two parts, in our DFT code. The free sheet's HSE06 band edges, from our DFT code, with corrections for spin–orbit coupling and the k-mesh from r²SCAN+rVV10 in VASP 6.6.1 (our patched build), are placed by the electrostatic potential at the sheet's innermost atoms. The values are the cells' weighted mean. The sheet can shift the work function even of this contact's underside, so that is taken from a single point on each bare slab, with the contact's atoms left in place, in r²SCAN+rVV10 in our DFT code. The change in the vacuum level is counted from that bare underside too, so it includes any change that the sheet makes by moving the contact's top atoms.", "check_against_measurements": {"summary": "Against published spectra of 18 monolayers on clean conductors (such as those of Bruix et al.), hole barriers were 0.20 eV off (root mean square, and 0.64 at worst), and the change from one channel to another 0.13 eV off, while three monolayer transistors' electron barriers (Xing et al. and Liu et al.) were 0.16 to 0.63 eV under the calculated ones. The change from one contact to another is much less sure: in those spectra it was 0.23 eV off, no better than predicting no change (0.20), and in devices, mostly of thicker flakes that were calculated as one sheet, it was 0.34 eV off against 0.42, a gain that rests on one laboratory's series, with only 5 of 14 large calculated changes measured at half their size or more. One more measured contact gave no result, as its relaxation didn't settle. A later comparison, with one spectrum each of MoSSe, WSSe, PtTe₂, phosphorene, arsenene and PbI₂ (such as that of Sakano et al.), was worse: their hole barriers were 0.38 eV off (0.73 for phosphorene), and a change of channel 0.41 eV, against 0.73 for predicting none. Beyond those, only the dichalcogenides of Mo and W, PtSe₂, InSe and GaSe were compared. The other properties, the metallic compounds and most of the other contacts weren't.", "properties": {"electron barrier": {"bar": "missed, with an error of 0.23 eV in a change of contact in spectra, against 0.20 for predicting no change, though it met the bar in devices and, over all the spectra, for a change of channel", "least_change_taken_as_resolved": "0.45 eV"}, "hole barrier": {"bar": "missed, with an error of 0.23 eV in a change of contact in spectra, against 0.20 for predicting no change, though it met the bar in devices and, over all the spectra, for a change of channel", "least_change_taken_as_resolved": "0.45 eV"}}, "failed": {"a barrier's change between two contacts, against spectra": "an error in a change of 0.23 eV, against a bar of 0.40 and 0.20 for predicting no change, though it beat that against devices"}}, "limits": "This is an ideal, clean and static contact to an undoped sheet, unlike a metal that is evaporated straight onto one. The free sheet's edges are moved rigidly, which leaves out the contact's screening of the gap and the mixing of their states. Barriers read from transistors can be far lower. Only pure Fe, Co and Ni have spin, and no charge density wave is looked for, though a contact's free top layer can relax into one. A thin slab's work function and the change in its vacuum level swing with its thickness, and the sheet can settle differently on each slab. Here the two slabs' changes are 0.01 eV apart (0.2% of the work function).", "caution": "Some of these results are doubtful; see the notes after them.", "definitions": "The electron barrier is the sheet's conduction edge less the Fermi level, and the hole barrier the Fermi level less its valence edge. The spacing is between the two facing planes of atoms. The work of separation parts the two without letting either relax.", "free_sheet": {"structure": "1T", "lattice_A": [3.816, 3.816], "ionisation_energy_eV": 6.482, "electron_affinity_eV": 5.047}, "values": {"electron_barrier_eV": 0.051, "hole_barrier_eV": 1.384, "work_function_of_slab_underside_eV": 3.615, "vacuum_level_change_on_adding_sheet_eV": 1.443, "rigid_work_of_separation_J_per_m2": 1.313, "spacing_between_outer_planes_A": 2.697}, "cells": [{"contact_thickness": "4 planes", "contact_strains": [0.0282, -0.0107], "area_A2": 151.35, "weight": 0.5, "values": {"electron_barrier_eV": 0.015, "hole_barrier_eV": 1.42, "work_function_of_slab_underside_eV": 3.577, "vacuum_level_change_on_adding_sheet_eV": 1.446, "rigid_work_of_separation_J_per_m2": 1.312, "spacing_between_outer_planes_A": 2.71}, "largest_force_eV_per_A": 0.03, "structure_from_learned_potential": {"cell_A": [[0.0, 13.22, 0.0], [-11.449, -6.61, 0.0], [0.0, 0.0, 26.665]], "symbols": ["Sn", "Se", "Se", "Sn", "Se", "Se", "Sn", "Se", "Se", "Sn", "Se", "Se", "Sn", "Se", "Se", "Sn", "Se", "Se", "Sn", "Se", "Se", "Sn", "Se", "Se", "Sn", "Se", "Se", "Sn", "Se", "Se", "Sn", "Se", "Se", "Sn", "Se", "Se", "Ta", "Ta", "Ta", "Ta", "Ta", "Ta", "Ta", "Ta", "Ta", "Ta", "Ta", "Ta", "Ta", "Ta", "Ta", "C", "C", "C", "C", "C", "C", "C", "C", "C", "C", "C", "C", "C", "C", "C", "Ta", "Ta", "Ta", "Ta", "Ta", "Ta", "Ta", "Ta", "Ta", "Ta", "Ta", "Ta", "Ta", "Ta", "Ta", "C", "C", "C", "C", "C", "C", "C", "C", "C", "C", "C", "C", "C", "C", "C", "Ta", "Ta", "Ta", "Ta", "Ta", "Ta", "Ta", "Ta", "Ta", "Ta", "Ta", "Ta", "Ta", "Ta", "Ta", "C", "C", "C", "C", "C", "C", "C", "C", "C", "C", "C", "C", "C", "C", "C", "Ta", "Ta", "Ta", "Ta", "Ta", "Ta", "Ta", "Ta", "Ta", "Ta", "Ta", "Ta", "Ta", "Ta", "Ta", "C", "C", "C", "C", "C", "C", "C", "C", "C", "C", "C", "C", "C", "C", "C"], "positions_A": [[-20.597, 2.835, 18.212], [-20.6, 5.045, 19.591], [-18.537, 4.048, 16.424], [-16.829, 2.827, 18.191], [-16.702, 5.029, 19.627], [-14.548, 4.106, 16.389], [-18.607, 6.101, 18.035], [-18.671, 8.207, 19.646], [-16.613, 7.137, 16.446], [-20.601, 9.317, 18.096], [-20.604, 11.516, 19.545], [-18.758, 9.998, 16.299], [-14.765, 6.168, 18.09], [-14.906, 8.36, 19.653], [-13.149, 7.697, 16.263], [-16.811, 9.468, 18.105], [-16.837, 11.664, 19.643], [-15.204, 10.715, 16.388], [-18.736, 12.713, 17.883], [-18.694, 14.928, 19.664], [-16.599, 14.312, 16.266], [-11.018, 6.102, 17.889], [-11.055, 8.32, 19.665], [-9.15, 7.858, 16.198], [-12.919, 9.436, 18.189], [-13.05, 11.637, 19.626], [-11.213, 10.656, 16.423], [-14.985, 12.776, 18.091], [-14.845, 14.968, 19.654], [-13.142, 13.746, 16.447], [-11.143, 12.71, 18.034], [-11.082, 14.816, 19.644], [-9.152, 13.597, 16.431], [-12.941, 16.08, 18.108], [-12.922, 18.273, 19.649], [-11.0, 16.603, 16.298], [-0.007, -0.006, 13.621], [-0.003, 4.393, 13.712], [-2.287, 2.17, 13.687], [-4.631, 0.018, 13.693], [-6.866, -2.216, 13.713], [-9.158, -4.424, 13.701], [0.014, 8.854, 13.69], [-2.234, 6.629, 13.691], [-4.539, 4.409, 13.696], [-6.879, 2.244, 13.689], [-9.159, 0.017, 13.71], [-2.326, 11.016, 13.698], [-4.582, 8.78, 13.688], [-6.861, 6.604, 13.62], [-9.156, 4.422, 13.62], [-6.835, 4.452, 13.746], [-6.873, 8.803, 13.744], [-9.156, 6.568, 13.756], [-11.478, 4.452, 13.745], [-2.287, 8.817, 13.778], [-4.536, 6.578, 13.753], [-6.892, 0.015, 13.79], [-9.156, -2.213, 13.79], [-11.439, -4.416, 13.743], [-2.326, -0.032, 13.753], [-4.623, -2.21, 13.775], [-9.156, 2.225, 13.752], [0.028, 6.625, 13.79], [-2.241, 4.4, 13.774], [-4.576, 2.207, 13.777], [-9.159, 6.61, 11.475], [-9.159, -2.203, 11.475], [0.0, 2.203, 11.475], [-2.29, 0.0, 11.475], [-4.579, -2.203, 11.475], [-6.869, 8.813, 11.475], [-9.159, 2.203, 11.475], [0.0, 6.61, 11.475], [-2.29, 4.407, 11.475], [-4.579, 2.203, 11.475], [-6.869, 0.0, 11.475], [-11.449, 4.407, 11.475], [-2.29, 8.813, 11.475], [-4.579, 6.61, 11.475], [-6.869, 4.407, 11.475], [-4.579, 4.407, 11.569], [-4.579, 8.813, 11.569], [-6.869, 6.61, 11.569], [-9.159, 4.407, 11.569], [0.0, 8.813, 11.569], [-2.29, 6.61, 11.569], [-4.579, 0.0, 11.569], [-6.869, -2.203, 11.569], [-9.159, -4.407, 11.569], [0.0, 0.0, 11.569], [-2.29, 11.016, 11.569], [-6.869, 2.203, 11.569], [-9.159, 0.0, 11.569], [0.0, 4.407, 11.569], [-2.29, 2.203, 11.569], [-6.869, 6.61, 9.366], [-6.869, -2.203, 9.366], [-9.159, -4.407, 9.366], [0.0, 0.0, 9.366], [-2.29, 11.016, 9.366], [-4.579, 8.813, 9.366], [-6.869, 2.203, 9.366], [-9.159, 0.0, 9.366], [0.0, 4.407, 9.366], [-2.29, 2.203, 9.366], [-4.579, 0.0, 9.366], [-9.159, 4.407, 9.366], [0.0, 8.813, 9.366], [-2.29, 6.61, 9.366], [-4.579, 4.407, 9.366], [-2.29, 4.407, 9.253], [-2.29, 8.813, 9.253], [-4.579, 6.61, 9.253], [-6.869, 4.407, 9.253], [-9.159, 2.203, 9.253], [-11.449, 0.0, 9.253], [-2.29, 0.0, 9.253], [-4.579, -2.203, 9.253], [-6.869, 8.813, 9.253], [-9.159, 6.61, 9.253], [0.0, 11.016, 9.253], [-4.579, 2.203, 9.253], [-6.869, 0.0, 9.253], [-9.159, -2.203, 9.253], [0.0, 2.203, 9.253], [-4.579, 6.61, 7.21], [-4.579, -2.203, 7.21], [-6.869, 8.813, 7.21], [-9.159, 6.61, 7.21], [0.0, 11.016, 7.21], [-2.29, 8.813, 7.21], [-4.579, 2.203, 7.21], [-6.869, 0.0, 7.21], [-9.159, -2.203, 7.21], [0.0, 2.203, 7.21], [-2.29, 0.0, 7.21], [-6.869, 4.407, 7.21], [-9.159, 2.203, 7.21], [0.0, 6.61, 7.21], [-2.29, 4.407, 7.21], [0.0, 4.407, 7.0], [0.0, 8.813, 7.0], [-2.29, 6.61, 7.0], [-4.579, 4.407, 7.0], [-6.869, 2.203, 7.0], [-9.159, 0.0, 7.0], [0.0, 0.0, 7.0], [-2.29, 11.016, 7.0], [-4.579, 8.813, 7.0], [-6.869, 6.61, 7.0], [-9.159, 4.407, 7.0], [-2.29, 2.203, 7.0], [-4.579, 0.0, 7.0], [-6.869, -2.203, 7.0], [-9.159, -4.407, 7.0]]}, "structure_after_dft": {"cell_A": [[0.0, 13.22, 0.0], [-11.449, -6.61, 0.0], [0.0, 0.0, 26.665]], "symbols": ["Sn", "Se", "Se", "Sn", "Se", "Se", "Sn", "Se", "Se", "Sn", "Se", "Se", "Sn", "Se", "Se", "Sn", "Se", "Se", "Sn", "Se", "Se", "Sn", "Se", "Se", "Sn", "Se", "Se", "Sn", "Se", "Se", "Sn", "Se", "Se", "Sn", "Se", "Se", "Ta", "Ta", "Ta", "Ta", "Ta", "Ta", "Ta", "Ta", "Ta", "Ta", "Ta", "Ta", "Ta", "Ta", "Ta", "C", "C", "C", "C", "C", "C", "C", "C", "C", "C", "C", "C", "C", "C", "C", "Ta", "Ta", "Ta", "Ta", "Ta", "Ta", "Ta", "Ta", "Ta", "Ta", "Ta", "Ta", "Ta", "Ta", "Ta", "C", "C", "C", "C", "C", "C", "C", "C", "C", "C", "C", "C", "C", "C", "C", "Ta", "Ta", "Ta", "Ta", "Ta", "Ta", "Ta", "Ta", "Ta", "Ta", "Ta", "Ta", "Ta", "Ta", "Ta", "C", "C", "C", "C", "C", "C", "C", "C", "C", "C", "C", "C", "C", "C", "C", "Ta", "Ta", "Ta", "Ta", "Ta", "Ta", "Ta", "Ta", "Ta", "Ta", "Ta", "Ta", "Ta", "Ta", "Ta", "C", "C", "C", "C", "C", "C", "C", "C", "C", "C", "C", "C", "C", "C", "C"], "positions_A": [[-20.602, 2.877, 18.119], [-20.604, 5.105, 19.542], [-18.591, 4.072, 16.429], [-16.783, 2.911, 18.128], [-16.736, 5.135, 19.59], [-14.641, 4.096, 16.442], [-18.651, 6.191, 18.0], [-18.719, 8.278, 19.67], [-16.674, 7.248, 16.442], [-20.603, 9.525, 18.189], [-20.603, 11.642, 19.792], [-18.802, 10.311, 16.398], [-14.798, 6.249, 18.056], [-14.911, 8.428, 19.644], [-13.061, 7.58, 16.333], [-16.849, 9.567, 18.15], [-16.737, 11.751, 19.722], [-15.118, 10.705, 16.444], [-18.728, 12.83, 18.158], [-18.682, 15.142, 19.704], [-16.697, 14.192, 16.333], [-11.03, 6.22, 18.158], [-11.075, 8.532, 19.704], [-9.155, 7.67, 16.251], [-12.975, 9.52, 18.129], [-13.022, 11.745, 19.59], [-11.169, 10.682, 16.429], [-14.959, 12.859, 18.058], [-14.846, 15.039, 19.645], [-13.084, 13.858, 16.442], [-11.107, 12.801, 18.0], [-11.038, 14.888, 19.67], [-9.156, 13.782, 16.43], [-12.908, 16.176, 18.149], [-13.021, 18.361, 19.721], [-10.953, 16.924, 16.397], [-0.011, -0.006, 13.622], [0.014, 4.387, 13.691], [-2.284, 2.176, 13.654], [-4.63, 0.012, 13.664], [-6.882, -2.223, 13.691], [-9.159, -4.439, 13.676], [0.013, 8.85, 13.643], [-2.238, 6.622, 13.663], [-4.534, 4.404, 13.673], [-6.882, 2.241, 13.643], [-9.159, 0.019, 13.685], [-2.335, 11.014, 13.673], [-4.584, 8.785, 13.654], [-6.858, 6.604, 13.622], [-9.159, 4.415, 13.629], [-6.846, 4.429, 13.7], [-6.871, 8.801, 13.706], [-9.159, 6.578, 13.696], [-11.472, 4.429, 13.7], [-2.296, 8.819, 13.724], [-4.548, 6.587, 13.704], [-6.886, 0.008, 13.734], [-9.158, -2.21, 13.739], [-11.446, -4.418, 13.706], [-2.321, -0.022, 13.704], [-4.614, -2.207, 13.731], [-9.159, 2.223, 13.712], [0.017, 6.618, 13.734], [-2.255, 4.404, 13.731], [-4.573, 2.21, 13.724], [-9.159, 6.61, 11.462], [-9.159, -2.203, 11.462], [0.0, 2.203, 11.462], [-2.29, 0.0, 11.462], [-4.579, -2.203, 11.462], [-6.869, 8.813, 11.462], [-9.159, 2.203, 11.462], [0.0, 6.61, 11.462], [-2.29, 4.407, 11.462], [-4.579, 2.203, 11.462], [-6.869, 0.0, 11.462], [-11.449, 4.407, 11.462], [-2.29, 8.813, 11.462], [-4.579, 6.61, 11.462], [-6.869, 4.407, 11.462], [-4.579, 4.407, 11.564], [-4.579, 8.813, 11.564], [-6.869, 6.61, 11.564], [-9.159, 4.407, 11.564], [0.0, 8.813, 11.564], [-2.29, 6.61, 11.564], [-4.579, 0.0, 11.564], [-6.869, -2.203, 11.564], [-9.159, -4.407, 11.564], [0.0, 0.0, 11.564], [-2.29, 11.016, 11.564], [-6.869, 2.203, 11.564], [-9.159, 0.0, 11.564], [0.0, 4.407, 11.564], [-2.29, 2.203, 11.564], [-6.869, 6.61, 9.37], [-6.869, -2.203, 9.37], [-9.159, -4.407, 9.37], [0.0, 0.0, 9.37], [-2.29, 11.016, 9.37], [-4.579, 8.813, 9.37], [-6.869, 2.203, 9.37], [-9.159, 0.0, 9.37], [0.0, 4.407, 9.37], [-2.29, 2.203, 9.37], [-4.579, 0.0, 9.37], [-9.159, 4.407, 9.37], [0.0, 8.813, 9.37], [-2.29, 6.61, 9.37], [-4.579, 4.407, 9.37], [-2.29, 4.407, 9.243], [-2.29, 8.813, 9.243], [-4.579, 6.61, 9.243], [-6.869, 4.407, 9.243], [-9.159, 2.203, 9.243], [-11.449, 0.0, 9.243], [-2.29, 0.0, 9.243], [-4.579, -2.203, 9.243], [-6.869, 8.813, 9.243], [-9.159, 6.61, 9.243], [0.0, 11.016, 9.243], [-4.579, 2.203, 9.243], [-6.869, 0.0, 9.243], [-9.159, -2.203, 9.243], [0.0, 2.203, 9.243], [-4.579, 6.61, 7.206], [-4.579, -2.203, 7.206], [-6.869, 8.813, 7.206], [-9.159, 6.61, 7.206], [0.0, 11.016, 7.206], [-2.29, 8.813, 7.206], [-4.579, 2.203, 7.206], [-6.869, 0.0, 7.206], [-9.159, -2.203, 7.206], [0.0, 2.203, 7.206], [-2.29, 0.0, 7.206], [-6.869, 4.407, 7.206], [-9.159, 2.203, 7.206], [0.0, 6.61, 7.206], [-2.29, 4.407, 7.206], [0.0, 4.407, 7.024], [0.0, 8.813, 7.024], [-2.29, 6.61, 7.024], [-4.579, 4.407, 7.024], [-6.869, 2.203, 7.024], [-9.159, 0.0, 7.024], [0.0, 0.0, 7.024], [-2.29, 11.016, 7.024], [-4.579, 8.813, 7.024], [-6.869, 6.61, 7.024], [-9.159, 4.407, 7.024], [-2.29, 2.203, 7.024], [-4.579, 0.0, 7.024], [-6.869, -2.203, 7.024], [-9.159, -4.407, 7.024]]}}, {"contact_thickness": "5 planes", "contact_strains": [0.0282, -0.0107], "area_A2": 151.35, "weight": 0.5, "values": {"electron_barrier_eV": 0.087, "hole_barrier_eV": 1.348, "work_function_of_slab_underside_eV": 3.653, "vacuum_level_change_on_adding_sheet_eV": 1.44, "rigid_work_of_separation_J_per_m2": 1.314, "spacing_between_outer_planes_A": 2.684}, "largest_force_eV_per_A": 0.031, "structure_from_learned_potential": {"cell_A": [[0.0, 13.22, 0.0], [-11.449, -6.61, 0.0], [0.0, 0.0, 28.893]], "symbols": ["Sn", "Se", "Se", "Sn", "Se", "Se", "Sn", "Se", "Se", "Sn", "Se", "Se", "Sn", "Se", "Se", "Sn", "Se", "Se", "Sn", "Se", "Se", "Sn", "Se", "Se", "Sn", "Se", "Se", "Sn", "Se", "Se", "Sn", "Se", "Se", "Sn", "Se", "Se", "Ta", "Ta", "Ta", "Ta", "Ta", "Ta", "Ta", "Ta", "Ta", "Ta", "Ta", "Ta", "Ta", "Ta", "Ta", "C", "C", "C", "C", "C", "C", "C", "C", "C", "C", "C", "C", "C", "C", "C", "Ta", "Ta", "Ta", "Ta", "Ta", "Ta", "Ta", "Ta", "Ta", "Ta", "Ta", "Ta", "Ta", "Ta", "Ta", "C", "C", "C", "C", "C", "C", "C", "C", "C", "C", "C", "C", "C", "C", "C", "Ta", "Ta", "Ta", "Ta", "Ta", "Ta", "Ta", "Ta", "Ta", "Ta", "Ta", "Ta", "Ta", "Ta", "Ta", "C", "C", "C", "C", "C", "C", "C", "C", "C", "C", "C", "C", "C", "C", "C", "Ta", "Ta", "Ta", "Ta", "Ta", "Ta", "Ta", "Ta", "Ta", "Ta", "Ta", "Ta", "Ta", "Ta", "Ta", "C", "C", "C", "C", "C", "C", "C", "C", "C", "C", "C", "C", "C", "C", "C", "Ta", "Ta", "Ta", "Ta", "Ta", "Ta", "Ta", "Ta", "Ta", "Ta", "Ta", "Ta", "Ta", "Ta", "Ta", "C", "C", "C", "C", "C", "C", "C", "C", "C", "C", "C", "C", "C", "C", "C"], "positions_A": [[-16.813, 0.653, 20.33], [-16.836, 2.847, 21.87], [-15.203, 1.897, 18.612], [-12.919, 0.616, 20.411], [-13.051, 2.819, 21.85], [-11.214, 1.841, 18.646], [-14.984, 3.958, 20.317], [-14.849, 6.152, 21.877], [-13.144, 4.932, 18.67], [-16.828, 7.231, 20.407], [-16.706, 9.431, 21.851], [-14.553, 8.508, 18.615], [-11.146, 3.895, 20.258], [-11.084, 6.0, 21.869], [-9.154, 4.781, 18.656], [-12.942, 7.265, 20.335], [-12.927, 9.457, 21.878], [-11.004, 7.792, 18.523], [-14.771, 10.571, 20.317], [-14.906, 12.764, 21.877], [-13.145, 12.093, 18.483], [-7.16, 3.896, 20.262], [-7.225, 6.002, 21.87], [-5.166, 4.933, 18.67], [-9.154, 7.113, 20.32], [-9.155, 9.309, 21.774], [-7.311, 7.797, 18.52], [-11.02, 10.508, 20.124], [-11.055, 12.728, 21.893], [-9.15, 12.259, 18.421], [-7.288, 10.51, 20.116], [-7.245, 12.727, 21.889], [-5.155, 12.098, 18.483], [-9.149, 13.848, 20.434], [-9.154, 16.061, 21.813], [-7.09, 15.064, 18.645], [0.012, 0.041, 15.917], [-0.008, 4.4, 15.848], [-2.326, 2.203, 15.927], [-4.58, -0.034, 15.916], [-6.86, -2.209, 15.848], [-9.156, -4.391, 15.846], [-0.003, 8.799, 15.946], [-2.288, 6.576, 15.914], [-4.633, 4.424, 15.923], [-6.866, 2.189, 15.947], [-9.158, -0.018, 15.929], [-2.232, 11.035, 15.922], [-4.538, 8.815, 15.926], [-6.876, 6.65, 15.917], [-9.158, 4.425, 15.945], [-6.892, 4.421, 16.021], [-6.834, 8.86, 15.977], [-9.156, 6.633, 15.983], [-11.42, 4.422, 16.021], [-2.24, 8.806, 16.004], [-4.577, 6.613, 16.007], [-6.874, -0.011, 15.974], [-9.157, -2.246, 15.986], [-11.479, -4.36, 15.976], [-2.287, 0.003, 16.007], [-4.535, -2.236, 15.983], [-9.156, 2.192, 16.02], [0.01, 6.599, 15.974], [-2.328, 4.374, 15.983], [-4.624, 2.196, 16.005], [-9.159, 6.61, 13.717], [-9.159, -2.203, 13.717], [0.0, 2.203, 13.717], [-2.29, 0.0, 13.717], [-4.579, -2.203, 13.717], [-6.869, 8.813, 13.717], [-9.159, 2.203, 13.717], [0.0, 6.61, 13.717], [-2.29, 4.407, 13.717], [-4.579, 2.203, 13.717], [-6.869, 0.0, 13.717], [-11.449, 4.407, 13.717], [-2.29, 8.813, 13.717], [-4.579, 6.61, 13.717], [-6.869, 4.407, 13.717], [-4.579, 4.407, 13.779], [-4.579, 8.813, 13.779], [-6.869, 6.61, 13.779], [-9.159, 4.407, 13.779], [0.0, 8.813, 13.779], [-2.29, 6.61, 13.779], [-4.579, 0.0, 13.779], [-6.869, -2.203, 13.779], [-9.159, -4.407, 13.779], [0.0, 0.0, 13.779], [-2.29, 11.016, 13.779], [-6.869, 2.203, 13.779], [-9.159, 0.0, 13.779], [0.0, 4.407, 13.779], [-2.29, 2.203, 13.779], [-6.869, 6.61, 11.523], [-6.869, -2.203, 11.523], [-9.159, -4.407, 11.523], [0.0, 0.0, 11.523], [-2.29, 11.016, 11.523], [-4.579, 8.813, 11.523], [-6.869, 2.203, 11.523], [-9.159, 0.0, 11.523], [0.0, 4.407, 11.523], [-2.29, 2.203, 11.523], [-4.579, 0.0, 11.523], [-9.159, 4.407, 11.523], [0.0, 8.813, 11.523], [-2.29, 6.61, 11.523], [-4.579, 4.407, 11.523], [-2.29, 4.407, 11.525], [-2.29, 8.813, 11.525], [-4.579, 6.61, 11.525], [-6.869, 4.407, 11.525], [-9.159, 2.203, 11.525], [-11.449, 0.0, 11.525], [-2.29, 0.0, 11.525], [-4.579, -2.203, 11.525], [-6.869, 8.813, 11.525], [-9.159, 6.61, 11.525], [0.0, 11.016, 11.525], [-4.579, 2.203, 11.525], [-6.869, 0.0, 11.525], [-9.159, -2.203, 11.525], [0.0, 2.203, 11.525], [-4.579, 6.61, 9.353], [-4.579, -2.203, 9.353], [-6.869, 8.813, 9.353], [-9.159, 6.61, 9.353], [0.0, 11.016, 9.353], [-2.29, 8.813, 9.353], [-4.579, 2.203, 9.353], [-6.869, 0.0, 9.353], [-9.159, -2.203, 9.353], [0.0, 2.203, 9.353], [-2.29, 0.0, 9.353], [-6.869, 4.407, 9.353], [-9.159, 2.203, 9.353], [0.0, 6.61, 9.353], [-2.29, 4.407, 9.353], [0.0, 4.407, 9.27], [0.0, 8.813, 9.27], [-2.29, 6.61, 9.27], [-4.579, 4.407, 9.27], [-6.869, 2.203, 9.27], [-9.159, 0.0, 9.27], [0.0, 0.0, 9.27], [-2.29, 11.016, 9.27], [-4.579, 8.813, 9.27], [-6.869, 6.61, 9.27], [-9.159, 4.407, 9.27], [-2.29, 2.203, 9.27], [-4.579, 0.0, 9.27], [-6.869, -2.203, 9.27], [-9.159, -4.407, 9.27], [-2.29, 6.61, 7.215], [-2.29, 11.016, 7.215], [-4.579, 8.813, 7.215], [-6.869, 6.61, 7.215], [-9.159, 4.407, 7.215], [0.0, 8.813, 7.215], [-2.29, 2.203, 7.215], [-4.579, 0.0, 7.215], [-6.869, -2.203, 7.215], [-9.159, -4.407, 7.215], [0.0, 0.0, 7.215], [-4.579, 4.407, 7.215], [-6.869, 2.203, 7.215], [-9.159, 0.0, 7.215], [0.0, 4.407, 7.215], [-9.159, -2.203, 7.0], [-9.159, 2.203, 7.0], [0.0, 6.61, 7.0], [-2.29, 4.407, 7.0], [-4.579, 2.203, 7.0], [-6.869, 0.0, 7.0], [-9.159, 6.61, 7.0], [0.0, 11.016, 7.0], [-2.29, 8.813, 7.0], [-4.579, 6.61, 7.0], [-6.869, 4.407, 7.0], [0.0, 2.203, 7.0], [-2.29, 0.0, 7.0], [-4.579, -2.203, 7.0], [-6.869, 8.813, 7.0]]}, "structure_after_dft": {"cell_A": [[0.0, 13.22, 0.0], [-11.449, -6.61, 0.0], [0.0, 0.0, 28.893]], "symbols": ["Sn", "Se", "Se", "Sn", "Se", "Se", "Sn", "Se", "Se", "Sn", "Se", "Se", "Sn", "Se", "Se", "Sn", "Se", "Se", "Sn", "Se", "Se", "Sn", "Se", "Se", "Sn", "Se", "Se", "Sn", "Se", "Se", "Sn", "Se", "Se", "Sn", "Se", "Se", "Ta", "Ta", "Ta", "Ta", "Ta", "Ta", "Ta", "Ta", "Ta", "Ta", "Ta", "Ta", "Ta", "Ta", "Ta", "C", "C", "C", "C", "C", "C", "C", "C", "C", "C", "C", "C", "C", "C", "C", "Ta", "Ta", "Ta", "Ta", "Ta", "Ta", "Ta", "Ta", "Ta", "Ta", "Ta", "Ta", "Ta", "Ta", "Ta", "C", "C", "C", "C", "C", "C", "C", "C", "C", "C", "C", "C", "C", "C", "C", "Ta", "Ta", "Ta", "Ta", "Ta", "Ta", "Ta", "Ta", "Ta", "Ta", "Ta", "Ta", "Ta", "Ta", "Ta", "C", "C", "C", "C", "C", "C", "C", "C", "C", "C", "C", "C", "C", "C", "C", "Ta", "Ta", "Ta", "Ta", "Ta", "Ta", "Ta", "Ta", "Ta", "Ta", "Ta", "Ta", "Ta", "Ta", "Ta", "C", "C", "C", "C", "C", "C", "C", "C", "C", "C", "C", "C", "C", "C", "C", "Ta", "Ta", "Ta", "Ta", "Ta", "Ta", "Ta", "Ta", "Ta", "Ta", "Ta", "Ta", "Ta", "Ta", "Ta", "C", "C", "C", "C", "C", "C", "C", "C", "C", "C", "C", "C", "C", "C", "C"], "positions_A": [[-16.848, 0.78, 20.387], [-16.748, 2.962, 21.956], [-15.132, 1.906, 18.669], [-12.977, 0.725, 20.353], [-13.027, 2.945, 21.826], [-11.167, 1.879, 18.667], [-14.962, 4.065, 20.288], [-14.843, 6.255, 21.875], [-13.087, 5.056, 18.67], [-16.784, 7.335, 20.353], [-16.734, 9.555, 21.826], [-14.63, 8.515, 18.669], [-11.114, 3.997, 20.233], [-11.048, 6.093, 21.895], [-9.157, 4.968, 18.668], [-12.913, 7.39, 20.386], [-13.012, 9.572, 21.955], [-10.954, 8.114, 18.63], [-14.799, 10.674, 20.287], [-14.918, 12.864, 21.875], [-13.068, 12.002, 18.551], [-7.198, 3.997, 20.232], [-7.264, 6.092, 21.895], [-5.225, 5.055, 18.67], [-9.156, 7.325, 20.414], [-9.157, 9.466, 21.987], [-7.356, 8.11, 18.63], [-11.038, 10.648, 20.364], [-11.083, 12.94, 21.932], [-9.156, 12.095, 18.507], [-7.274, 10.648, 20.366], [-7.228, 12.941, 21.932], [-5.244, 12.003, 18.551], [-9.156, 13.914, 20.367], [-9.156, 16.136, 21.785], [-7.146, 15.098, 18.668], [0.016, 0.04, 15.898], [-0.019, 4.401, 15.873], [-2.343, 2.201, 15.935], [-4.575, -0.03, 15.909], [-6.851, -2.209, 15.873], [-9.159, -4.396, 15.882], [0.012, 8.791, 15.953], [-2.294, 6.58, 15.909], [-4.64, 4.418, 15.925], [-6.881, 2.18, 15.953], [-9.159, -0.04, 15.929], [-2.229, 11.028, 15.925], [-4.526, 8.811, 15.934], [-6.885, 6.65, 15.898], [-9.159, 4.42, 15.943], [-6.888, 4.418, 15.993], [-6.845, 8.835, 15.958], [-9.159, 6.632, 15.969], [-11.429, 4.418, 15.993], [-2.25, 8.81, 15.992], [-4.568, 6.617, 15.98], [-6.877, -0.015, 15.963], [-9.159, -2.241, 15.964], [-11.473, -4.385, 15.958], [-2.302, 0.007, 15.98], [-4.551, -2.23, 15.961], [-9.159, 2.197, 15.993], [0.008, 6.595, 15.963], [-2.318, 4.38, 15.961], [-4.619, 2.2, 15.992], [-9.159, 6.61, 13.761], [-9.159, -2.203, 13.761], [0.0, 2.203, 13.761], [-2.29, 0.0, 13.761], [-4.579, -2.203, 13.761], [-6.869, 8.813, 13.761], [-9.159, 2.203, 13.761], [0.0, 6.61, 13.761], [-2.29, 4.407, 13.761], [-4.579, 2.203, 13.761], [-6.869, 0.0, 13.761], [-11.449, 4.407, 13.761], [-2.29, 8.813, 13.761], [-4.579, 6.61, 13.761], [-6.869, 4.407, 13.761], [-4.579, 4.407, 13.762], [-4.579, 8.813, 13.762], [-6.869, 6.61, 13.762], [-9.159, 4.407, 13.762], [0.0, 8.813, 13.762], [-2.29, 6.61, 13.762], [-4.579, 0.0, 13.762], [-6.869, -2.203, 13.762], [-9.159, -4.407, 13.762], [0.0, 0.0, 13.762], [-2.29, 11.016, 13.762], [-6.869, 2.203, 13.762], [-9.159, 0.0, 13.762], [0.0, 4.407, 13.762], [-2.29, 2.203, 13.762], [-6.869, 6.61, 11.524], [-6.869, -2.203, 11.524], [-9.159, -4.407, 11.524], [0.0, 0.0, 11.524], [-2.29, 11.016, 11.524], [-4.579, 8.813, 11.524], [-6.869, 2.203, 11.524], [-9.159, 0.0, 11.524], [0.0, 4.407, 11.524], [-2.29, 2.203, 11.524], [-4.579, 0.0, 11.524], [-9.159, 4.407, 11.524], [0.0, 8.813, 11.524], [-2.29, 6.61, 11.524], [-4.579, 4.407, 11.524], [-2.29, 4.407, 11.532], [-2.29, 8.813, 11.532], [-4.579, 6.61, 11.532], [-6.869, 4.407, 11.532], [-9.159, 2.203, 11.532], [-11.449, 0.0, 11.532], [-2.29, 0.0, 11.532], [-4.579, -2.203, 11.532], [-6.869, 8.813, 11.532], [-9.159, 6.61, 11.532], [0.0, 11.016, 11.532], [-4.579, 2.203, 11.532], [-6.869, 0.0, 11.532], [-9.159, -2.203, 11.532], [0.0, 2.203, 11.532], [-4.579, 6.61, 9.32], [-4.579, -2.203, 9.32], [-6.869, 8.813, 9.32], [-9.159, 6.61, 9.32], [0.0, 11.016, 9.32], [-2.29, 8.813, 9.32], [-4.579, 2.203, 9.32], [-6.869, 0.0, 9.32], [-9.159, -2.203, 9.32], [0.0, 2.203, 9.32], [-2.29, 0.0, 9.32], [-6.869, 4.407, 9.32], [-9.159, 2.203, 9.32], [0.0, 6.61, 9.32], [-2.29, 4.407, 9.32], [0.0, 4.407, 9.297], [0.0, 8.813, 9.297], [-2.29, 6.61, 9.297], [-4.579, 4.407, 9.297], [-6.869, 2.203, 9.297], [-9.159, 0.0, 9.297], [0.0, 0.0, 9.297], [-2.29, 11.016, 9.297], [-4.579, 8.813, 9.297], [-6.869, 6.61, 9.297], [-9.159, 4.407, 9.297], [-2.29, 2.203, 9.297], [-4.579, 0.0, 9.297], [-6.869, -2.203, 9.297], [-9.159, -4.407, 9.297], [-2.29, 6.61, 7.212], [-2.29, 11.016, 7.212], [-4.579, 8.813, 7.212], [-6.869, 6.61, 7.212], [-9.159, 4.407, 7.212], [0.0, 8.813, 7.212], [-2.29, 2.203, 7.212], [-4.579, 0.0, 7.212], [-6.869, -2.203, 7.212], [-9.159, -4.407, 7.212], [0.0, 0.0, 7.212], [-4.579, 4.407, 7.212], [-6.869, 2.203, 7.212], [-9.159, 0.0, 7.212], [0.0, 4.407, 7.212], [-9.159, -2.203, 7.021], [-9.159, 2.203, 7.021], [0.0, 6.61, 7.021], [-2.29, 4.407, 7.021], [-4.579, 2.203, 7.021], [-6.869, 0.0, 7.021], [-9.159, 6.61, 7.021], [0.0, 11.016, 7.021], [-2.29, 8.813, 7.021], [-4.579, 6.61, 7.021], [-6.869, 4.407, 7.021], [0.0, 2.203, 7.021], [-2.29, 0.0, 7.021], [-4.579, -2.203, 7.021], [-6.869, 8.813, 7.021]]}}], "notes_on_the_results": {"notes": ["in the slab's own method the sheet's conduction edge lies at −0.14 eV from the Fermi level, so with 0.1 eV of smearing electrons enter that band and hold the Fermi level there; the electron barrier uses HSE06's edge with its spin–orbit shift, which lies at +0.19 eV from that one", "a bond in the sheet has changed by over 10%, so the barriers only say where the free sheet's edges would lie"]}, "run_times": ["starting structure from the learned potential PET-MAD, 2 runs (156 to 186 atoms): 190 to 239 s each on 16 vCPUs (AMD EPYC).", "r²SCAN+rVV10 relaxation in our DFT code, 2 runs (156 to 186 atoms): 954 to 1,292 s each on 60 vCPUs (Intel Xeon).", "r²SCAN+rVV10 single point in our DFT code, 2 runs (156 to 186 atoms): 284 to 328 s each on 60 vCPUs (AMD EPYC, Intel Xeon).", "r²SCAN+rVV10 single points on the whole and its two parts in our DFT code, 2 runs (156 to 186 atoms): 405 to 527 s each on 60 vCPUs (Intel Xeon).", "single point in r²SCAN+rVV10, in our DFT code, 2 runs (120 to 150 atoms): 116 to 190 s each on 32 vCPUs (AMD EPYC, Intel Xeon)."]}